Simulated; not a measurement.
{"title": "NH₃(g) + Cl* → NH₂* + HCl(g), at a surface In atom on otherwise H-covered InN(0001)", "sort": "exchange with a surface group", "process": "epitaxy on InN from the vapour, or its doping, pretreatment or contamination", "equation": "NH₃(g) + Cl* → NH₂* + HCl(g)", "surface": "H-covered InN(0001): the face that ends in In. Three top atoms in four bear H, except at the reacting site. The site is two neighbouring top atoms (In and In), of which the first bears Cl and the second H. The step takes place at the first of those two atoms. In the equation, * marks a group on the surface.", "molecules": ["ammonia"], "series": [{"series": "exchange with a surface group, as the crystal changes (reaction: NH₃(g) + Cl* → NH₂* + HCl(g); face: (0001); cover of the other sites: H; other atom's group: H)", "what_changes": "the crystal", "here": "InN, at a surface In atom, with one top atom in four uncovered"}, {"series": "exchange with a surface group, as the reaction changes (crystal: InN; face: (0001); cover of the other sites: H; other atom's group: H; at a surface In atom, with one top atom in four uncovered)", "what_changes": "the reaction", "here": "NH₃(g) + Cl* → NH₂* + HCl(g)"}], "method": {"slab": "The slab has 8 atomic layers, and was built at the bulk's r²SCAN+rVV10 lattice constants. Its lowest two layers are held, as is the underside's ending of H on three dangling bonds in four and BF₃ on the fourth. The top's reconstruction and cover were chosen, and weren't tested against others. For this record DFT relaxed all but the 45 held atoms of the slab's 126 (In₄₈B₃N₄₈H₁₇ClF₉), in a periodic cell of 12.25 by 12.25 Å at 120° (1.30 nm²) that is 30 Å high.", "dft": "Plane-wave PAW DFT in our DFT code, with a cutoff of 570 eV (around which the plane waves fade out), a 2×2 mesh of k-points shifted from Γ by 0.5 and 0.5 of a step, Gaussian smearing of 0.02 eV and a dipole correction. Each gas is one molecule in a box, at the same cutoff. Structures were converged on r²SCAN+rVV10's own forces, to 0.03 eV/Å unless a doubt says otherwise, by our optimiser, in which a learned potential only chooses the next point. Each energy is then a single point with a search for lower electronic states, magnetic ones included. The values in HSE06-D3(BJ), rev-vdW-DF2, RPBE and ωB97M-V are such single points on r²SCAN+rVV10's structures, and not those methods' own minima or saddles. RPBE has no dispersion term, so can put a state that dispersion binds, as it does a large adsorbed molecule, far too high.", "search": "Paths were searched with the potential PET-MAD (PET-MAD-S 1.6, learned from r²SCAN without spin), with D3(BJ) added. From 1 choice of reacting atoms it relaxed 100 poses with the bonds half made, tried to climb from 9 of them to saddles, and drove the bonds from 10 other starts, and found 6 paths, repeats included. 2 of the lowest paths were then tried in DFT. The record gives one that runs downhill from the gas if there is one, and otherwise the lowest, preferring those without side reactions. A lower path, or another reaction altogether, may exist. Any barrier between the gas and the path's start wasn't searched for in DFT.", "zero_point_terms": "They are harmonic, from the vibrations of 9 atoms at and around the reacting bonds, with all the others held. Each is for r²SCAN+rVV10's own states, and needn't suit a method whose value is between others.", "warnings": "The optimiser's points go through the program's interface for dynamics, which can warn of a trajectory's energy whenever the search jumps to an unrelated structure. A real change of electronic state at a given structure shows against its single point, and is then listed as a doubt."}, "known_errors": ["This sort of step hasn't been checked against measurements. Where 17 of our saddles' energies from the gas were set against experiments, mostly for small molecules on silicon and metals, r²SCAN+rVV10 was off by 0.38 eV on average (70% of their mean size), and too low in 16. On the same structures the error was 0.30 eV (55%) in rev-vdW-DF2, 0.28 eV (51%) in RPBE.", "In 94 random steps of this kind, a second search with two to four times the tries found a path more than 0.1 eV lower, or one with no barrier, in 6, where barriers averaged 1.0 eV. Six slower ones hadn't ended, and neither search can find a mechanism that wasn't among its routes.", "On our structures, mostly of non-metals, VASP's single points repeated 133 of r²SCAN+rVV10's barriers to 0.008 eV on average (1% of their mean size), and 159 reaction energies to 0.012 eV (1%). A finer k-mesh moved such values by under 0.01 eV on average (under 1%), and by 0.17 eV at most.", "Energies are electronic ones, extrapolated to no smearing, with no zero-point, thermal or entropy terms and no spin–orbit coupling. They hold for this slab and coverage, and the slab's size wasn't varied for this case."], "doubts": ["Some of these results are doubtful; see the notes after them."], "reacting_bonds": {"site_and_mechanism": "the molecule's H atom bonds to the surface group's Cl atom, and the rest of the molecule stays on the surface", "bonds_to_form": ["H128–Cl126"], "bonds_to_break": ["N127–H128"], "pairs_that_the_search_drew_together": ["N127–In6"], "bonds_free_to_break_or_stay": ["In6–Cl126"]}, "outcome": "No saddle was found. The atoms were dragged into the product's bonding, and fell out of it when they were let go. So as far as it was followed, the step needs only the rise to the products apart. The rest of the way to the gas wasn't calculated.", "values": [{"quantity": "rise with no saddle", "definition": "The energy of the products apart less that of the path's start. r²SCAN+rVV10 found no saddle on the way. The other methods didn't test for one.", "eV": {"r²SCAN+rVV10": 2.59, "HSE06-D3(BJ)": 2.69, "rev-vdW-DF2": 2.37, "RPBE": 2.02, "ωB97M-V": 2.65}, "agreement": "The slab's 4 methods with dispersion span 0.32 eV, or 12% of r²SCAN+rVV10's value.", "zero_point_term_to_add_eV": {"r²SCAN+rVV10": -0.18}}, {"quantity": "adsorption energy", "definition": "The energy of the path's start less that of the reactants apart. It's negative where the gas binds, before it reacts. Only places near the reacting sites were searched.", "eV": {"r²SCAN+rVV10": -1.82, "HSE06-D3(BJ)": -1.83, "rev-vdW-DF2": -1.62, "RPBE": -1.14, "ωB97M-V": -1.88}, "agreement": "The slab's 4 methods with dispersion agree on the sign, and span 0.26 eV, or 14% of r²SCAN+rVV10's value. RPBE, without dispersion, has the same sign as r²SCAN+rVV10.", "zero_point_term_to_add_eV": {"r²SCAN+rVV10": 0.12}}, {"quantity": "reaction energy", "definition": "The energy of the products apart less that of the reactants apart. It's negative where the step releases energy. The surface after was relaxed from this path's end, and may not be in its lowest form.", "eV": {"r²SCAN+rVV10": 0.76, "HSE06-D3(BJ)": 0.85, "rev-vdW-DF2": 0.75, "RPBE": 0.88, "ωB97M-V": 0.77}, "agreement": "The slab's 4 methods with dispersion agree on the sign, and span 0.10 eV, or 13% of r²SCAN+rVV10's value. RPBE, without dispersion, has the same sign as r²SCAN+rVV10.", "zero_point_term_to_add_eV": {"r²SCAN+rVV10": -0.06}}], "states": {"about": "All of these are r²SCAN+rVV10's, unless a key names another method. An atom's number is its place in the cell, and a bonded neighbour is any atom within about 1.3 times the sum of the covalent radii, which at a saddle can be a mere contact. Energies count from the surface before the step, with any arriving gas far away. Stiff vibrations are the harmonic ones above 1300 cm⁻¹, of the atoms around the reacting bonds alone. A slab's gap and edges are those of the whole thin slab at its k-points, surface states and underside included, so they aren't the material's own. Those points omit Γ, so they can overstate even the slab's gap, and serve only to compare states. Where a molecule has no bound empty level, its LUMO is a state of its box. The dipole is the whole cell's, and is positive where its positive end is on top.", "in_order": [{"state": "the surface before the step", "is": "a minimum", "lengths_Å": {"In6–Cl126": 2.37}, "bonded_neighbours_Å": {"In6": "N17 2.15, N20 2.17, N16 2.17, Cl126 2.37", "Cl126": "In6 2.37"}, "bader_charges_e": {"In6": 1.57, "Cl126": -0.64}, "gap_eV": {"r²SCAN+rVV10": 1.36, "HSE06-D3(BJ)": 1.98}, "band_edges_from_the_vacuum_eV": {"r²SCAN+rVV10": {"highest_filled": -6.94, "lowest_empty": -5.59}, "HSE06-D3(BJ)": {"highest_filled": -7.39, "lowest_empty": -5.41}}, "dipole_e_Å": 0.54}, {"state": "the arriving gas", "is": "a molecule of NH₃", "lengths_Å": {"N127–H128": 1.01}, "stiff_vibrations_per_cm": [1670, 1670, 3475, 3593, 3595], "bonded_neighbours_Å": {"N127": "H130 1.01, H128 1.01, H129 1.01", "H128": "N127 1.01"}, "bader_charges_e": {"N127": -1.05, "H128": 0.35}, "homo_lumo_gap_eV": {"r²SCAN+rVV10": 6.24, "HSE06-D3(BJ)": 6.76}}, {"state": "the path's start", "is": "a minimum", "energy_eV": -1.82, "lengths_Å": {"H128–Cl126": 3.95, "N127–H128": 1.02, "N127–In6": 4.1, "In6–Cl126": 2.41}, "stiff_vibrations_per_cm": [1634, 1643, 3318, 3474, 3532], "bonded_neighbours_Å": {"In6": "N17 2.15, N16 2.15, N20 2.16, Cl126 2.41", "Cl126": "In6 2.41", "N127": "H128 1.02, H130 1.02, H129 1.03, In1 2.27", "H128": "N127 1.02"}, "bader_charges_e": {"In6": 1.57, "Cl126": -0.66, "N127": -1.17, "H128": 0.42, "sum over the atoms from the gas": 0.13}, "gap_eV": {"r²SCAN+rVV10": 1.37, "HSE06-D3(BJ)": 2.0}, "dipole_e_Å": 0.98, "other_bonds_since_the_reactants": "In1–N127 formed"}, {"state": "the path's end", "is": "no minimum, but the point to which the atoms were dragged", "energy_eV": -0.34, "lengths_Å": {"H128–Cl126": 1.53, "N127–H128": 1.41, "N127–In6": 3.11, "In6–Cl126": 2.54}, "other_bonds_since_the_reactants": "In1–N127 formed"}, {"state": "the surface after the step", "is": "a minimum", "lengths_Å": {"N127–In6": 2.28}, "stiff_vibrations_per_cm": [1536, 3425, 3518], "bonded_neighbours_Å": {"In6": "N16 2.14, N17 2.15, N20 2.19, N127 2.28", "N127": "H129 1.02, H130 1.02, In6 2.28, In1 2.28"}, "bader_charges_e": {"In6": 1.56, "N127": -1.27}, "gap_eV": {"r²SCAN+rVV10": 1.36, "HSE06-D3(BJ)": 1.98}, "band_edges_from_the_vacuum_eV": {"r²SCAN+rVV10": {"highest_filled": -6.23, "lowest_empty": -4.87}, "HSE06-D3(BJ)": {"highest_filled": -6.67, "lowest_empty": -4.68}}, "dipole_e_Å": 1.06, "other_bonds_since_the_reactants": "In1–N127 formed"}, {"state": "the leaving gas", "is": "a molecule of HCl", "lengths_Å": {"H128–Cl126": 1.28}, "stiff_vibrations_per_cm": [2971], "bonded_neighbours_Å": {"Cl126": "H128 1.28", "H128": "Cl126 1.28"}, "bader_charges_e": {"Cl126": -0.29, "H128": 0.29}, "homo_lumo_gap_eV": {"r²SCAN+rVV10": 7.77, "HSE06-D3(BJ)": 8.29}}]}, "structures": {"about": "Positions in Å of the reacting groups and the atoms that hold them, with the vacuum along +z. The slab is periodic in its plane, so two bonded atoms may be printed a cell apart. The minima and saddles are r²SCAN+rVV10's.", "the path's start": "In1 4.08 -0.01 17.13; In6 4.07 3.52 17.20; N16 5.13 1.77 16.55; N17 2.01 3.54 16.57; N20 5.14 5.29 16.56; Cl126 4.08 3.41 19.61; N127 4.09 0.05 19.40; H128 4.89 -0.44 19.78; H129 4.15 1.03 19.70; H130 3.25 -0.36 19.79", "the surface after the step": "In1 4.08 0.15 17.21; In6 4.06 3.36 17.20; N16 5.23 1.77 16.36; N17 2.02 3.52 16.57; N20 5.08 5.22 16.65; N127 3.91 1.76 18.82; H129 3.12 1.76 19.46; H130 4.75 1.76 19.39"}, "notes_on_the_results": {"doubts": ["Another proposed path, which might be lower, came to nothing in DFT. It reacted in another way first."]}, "run_times": ["relaxations with the learned potential PET-MAD and D3(BJ) (126 atoms): 34 s on 8 vCPUs (AMD EPYC).", "search for the step's paths with the learned potential PET-MAD and D3(BJ) (130 atoms): 2,585 s on 16 vCPUs (AMD EPYC).", "r²SCAN+rVV10 relaxation in our DFT code, with the learned potential PET-MAD choosing the steps, 3 runs (126 to 130 atoms): 114 to 273 s each on 16 vCPUs (AMD EPYC).", "r²SCAN+rVV10 single point in our DFT code, with a search for lower electronic states, 5 runs (126 to 130 atoms): 160 to 436 s each on 16 vCPUs (AMD EPYC, Intel Xeon).", "r²SCAN+rVV10 relaxation of a molecule in our DFT code, with the learned potential PET-MAD choosing the steps, 2 runs (2 to 4 atoms): 17 to 22 s each on 8 vCPUs (AMD EPYC).", "r²SCAN+rVV10 single point of a molecule in our DFT code, with a search for lower electronic states, 2 runs (2 to 4 atoms): 16 to 33 s each on 8 vCPUs (AMD EPYC, AMD EPYC 9755).", "r²SCAN+rVV10 search for saddles and their ends in our DFT code, with the learned potential PET-MAD choosing the steps (130 atoms): 9,321 s on 16 vCPUs (AMD EPYC).", "rev-vdW-DF2 single point of a molecule in our DFT code, with a search for lower electronic states, 2 runs (2 to 4 atoms): 11 to 47 s each on 8 vCPUs (AMD EPYC, Intel Xeon).", "RPBE single point of a molecule in our DFT code, with a search for lower electronic states, 2 runs (2 to 4 atoms): 7 to 8 s each on 8 vCPUs (AMD EPYC, AMD EPYC 9755).", "HSE06-D3(BJ) single point of a molecule in our DFT code, with a search for lower electronic states, 2 runs (2 to 4 atoms): 12 to 37 s each on 8 vCPUs (AMD EPYC, Intel Xeon).", "ωB97M-V single point of a molecule in our DFT code, with a search for lower electronic states, 2 runs (2 to 4 atoms): 30 to 92 s each on 8 vCPUs (AMD EPYC, Intel Xeon).", "rev-vdW-DF2 single point in our DFT code, with a search for lower electronic states (126 atoms): 291 s on 16 vCPUs (AMD EPYC 9755).", "RPBE single point in our DFT code, with a search for lower electronic states (126 atoms): 216 s on 16 vCPUs (AMD EPYC).", "HSE06-D3(BJ) single point in our DFT code, with a search for lower electronic states (126 atoms): 30 s on one H100.", "ωB97M-V single point in our DFT code, with a search for lower electronic states (126 atoms): 91 s on one H100.", "rev-vdW-DF2 single points on 2 structures in our DFT code, with a search for lower electronic states (130 atoms): 544 s on 16 vCPUs (AMD EPYC 9755).", "RPBE single points on 2 structures in our DFT code, with a search for lower electronic states (130 atoms): 491 s on 16 vCPUs (Intel Xeon).", "HSE06-D3(BJ) single points on 2 structures in our DFT code, with a search for lower electronic states (130 atoms): 65 s on one H100.", "ωB97M-V single points on 2 structures in our DFT code, with a search for lower electronic states (130 atoms): 194 s on one H100.", "r²SCAN+rVV10 force constants by finite differences in our DFT code, 3 runs (126 to 130 atoms): 900 to 1,448 s each on 16 vCPUs (AMD EPYC, Intel Xeon Platinum 8488C).", "r²SCAN+rVV10 force constants by finite differences in our DFT code, 2 runs (2 to 4 atoms): 42 to 49 s each on 8 vCPUs (AMD EPYC, AMD EPYC 9755)."]}